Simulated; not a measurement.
{"formula": "La6GeAs3S2", "space_group": "C2/m", "property": "relaxed structure and formation energy", "method": {"name": "r²SCAN+rVV10", "program": "dft"}, "notes": ["A learned potential took the relaxation's first steps, and DFT finished it. No distortion of lower symmetry was looked for, except any that an order of spins or orbitals brings, so the crystal may be unstable against one.", "The hull is built from a list of measured and predicted phases of these elements, in the same method. Most of those were relaxed by a learned potential and then loosely by DFT, which in a few left the potential's cell as it was.", "The states at the Fermi level are averaged over about 0.1 eV.", "A label such as La1 counts that element's sites, in the structure's order.", "Our list of phases has no other structure of this formula, so none was compared."], "values": {"formation_energy_eV_per_atom": -1.921, "energy_above_hull_meV_per_atom": 15, "cohesive_energy_eV_per_atom": 5.65, "band_gap_eV": 0.0, "states_at_fermi_level_per_eV_per_atom": 0.22, "unenhanced_sommerfeld_coefficient_mJ_per_K2_per_mol_of_atoms": 0.53, "density_g_per_cm3": 5.84, "volume_Å3_per_atom": 28.32, "magnetic_order": "none", "dimensions_of_bonding": 3, "is_polar": false, "nearest_neighbours_Å": {"La–S": 3.01, "La–As": 3.02, "La–Ge": 3.03}, "neighbours": {"La1": "1 Ge at 3.03 Å, 3 As (1 at 3.03 and 2 at 3.07 Å) and 2 S at 3.07 Å", "La2": "3 S (1 at 3.01 and 2 at 3.03 Å) and 3 As (2 at 3.02 and 1 at 3.03 Å) [LaS₃As₃ octahedron]", "La3": "2 Ge at 3.04 Å, 3 As (2 at 3.06 and 1 at 3.09 Å) and 1 S at 3.07 Å", "Ge": "6 La (2 at 3.03 and 4 at 3.04 Å) [octahedron]", "As1 and As2": "6 La at 3.02 to 3.09 Å", "S": "6 La (1 at 3.01, 2 at 3.03 and 3 at 3.07 Å)"}, "lowest_mixture_of_other_formulas": [{"formula": "La6As5S", "space_group": "C2/m", "share_of_atoms": 0.6, "formation_energy_eV_per_atom": -1.968, "structure_is_from": "Alexandria"}, {"formula": "La2GeS", "space_group": "I4_1/amd", "share_of_atoms": 0.2, "formation_energy_eV_per_atom": -1.758, "structure_is_from": "Alexandria"}, {"formula": "La3GeS2", "space_group": "Immm", "share_of_atoms": 0.2, "formation_energy_eV_per_atom": -2.019, "structure_is_by_analogy": true}], "energy_above_that_mixture_meV_per_atom": 15}, "structure": {"cell": {"a": 18.771, "b": 4.316, "c": 8.618, "beta": 103.23}, "sites": [["La", "4i", 0.1659, 0, 0.082], ["La", "4i", 0.166, 0, 0.5832], ["La", "4i", 0.4991, 0, 0.7504], ["Ge", "2a", 0, 0, 0], ["As", "2c", 0, 0, 0.5], ["As", "4i", 0.3319, 0, 0.1699], ["S", "4i", 0.331, 0, 0.6626]], "relaxed_in": "r²SCAN+rVV10", "before_relaxation": {"source": "a calculated one from the Alexandria database", "space_group": "C2/m", "cell": {"a": 18.817, "b": 4.325, "c": 8.641, "beta": 103.19}, "sites": [["La", "4i", 0.1664, 0, 0.0829], ["La", "4i", 0.1664, 0, 0.5828], ["La", "4i", 0.4989, 0, 0.7496], ["Ge", "2a", 0, 0, 0], ["As", "2c", 0, 0, 0.5], ["As", "4i", 0.3322, 0, 0.1698], ["S", "4i", 0.3311, 0, 0.6627]]}}, "notes_on_the_results": {"notes": ["Through its 3 As and 2 S, La1 shares edges with 8 La, and corners with 9 La (La–S/As–La 88 to 178°). Through its 3 As and 3 S, La2 shares edges with 12 La, and corners with 6 La (La–As/S–La 178 to 180°). Through its 3 As and 1 S, La3 shares edges with 5 La, and corners with 10 La (La–S/As–La 88 to 180°). That count leaves out Ge.", "The formation energy is relative to double hcp La, diamond Ge, grey As and orthorhombic S₈.", "No lower state came from starting with parallel spins."], "on_the_method": {"known_error": "On compounds with a large volume per atom in our tests, it missed measured formation enthalpies by 0.06 eV per atom and volumes by 1.7% on average. Its competing phases and elements may have used any of our builds. Put on one zero, their energies agreed within 0.13 meV per atom in nine of ten, but about one magnetic run in fifty ended in another state."}}, "run_times": {"relaxation_and_ground_state": ["The learned potential PET-MAD, first guess at the structure, which DFT may not use (12 atoms): 17 s on 4 vCPUs (AMD EPYC).", "r²SCAN+rVV10 single point (12 atoms, 36 k-points, spin-polarised): 24 s on 4 vCPUs (AMD EPYC).", "r²SCAN+rVV10 single point, 4 runs (12 atoms): from 7 s (96 k-points, light settings) to 15 s (288 k-points) on 16 vCPUs (AMD EPYC), summing to 42 s.", "r²SCAN+rVV10 relaxation (12 atoms, 135 k-points, 5 steps): 23 s on 16 vCPUs (AMD EPYC).", "r²SCAN+rVV10 single point with band energies (12 atoms, 162 k-points, bands at 204 k-points): 25 s on 16 vCPUs (AMD EPYC).", "Together these used 27 vCPU-minutes."]}}